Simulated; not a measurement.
{"formula": "Fe7Al2", "space_group": "P-3m1", "property": "surface energy and work function", "of": {"face": "(0 0 0 1)", "terminations": ["Fe, with Fe at 0.79 Å and Fe at 1.58 Å beneath it as cut", "Al, with Fe at 0.82 Å beneath it as cut"]}, "method": {"name": "r²SCAN on a slab", "program": "dft", "known_error": "In our r²SCAN tests on four faces of Fe and Ni, work functions were 0.25 to 1.0 eV too low, and Fe's mean surface energy matched measurement; other magnets' are untested."}, "notes": ["The slab was started in the crystal's magnetic order, and no other was tried at the face.", "The surface stress is rough: in our test on one face of a metal, it went from 0.8 to 1.9 N/m with the mesh and the thickness.", "The moments are sizes, for each element's outermost atoms, however deep those lie. Each is within a sphere whose radius is about 0.4 of its atom's shortest bond, so a change in that bond at the face changes the value by that alone.", "The cut breaks 48.1 Fe–Al (2.50 to 2.92 Å) and 13.8 Fe–Fe (2.43 to 2.53 Å) bonds per nm², for the two new faces together.", "The slab's two sides differ, so its energy and stress are their means, and any pair of numbers is in the order of the terminations.", "The slab is bare and stoichiometric. A learned potential (PET-OMat) chose its cut and starting positions, from which r²SCAN relaxed it, with its middle held. A reconstruction may have been missed, and no other thickness was tried.", "The remaining notes are on the crystal's structure and ground state.", "r²SCAN puts the magnetic metals Cr, Fe and Co too low in energy beside many of their compounds, so one that has been made can seem unstable, most of all where that element is among its competing phases.", "r²SCAN can give a metal moments that are too large, or that the real one lacks, and can choose the wrong order."], "structure": {"cell": {"a": 4.098, "c": 7.458}, "sites": [["Fe", "1a", 0, 0, 0], ["Fe", "2c", 0, 0, 0.3398], ["Fe", "2d", "1/3", "2/3", 0.1058], ["Fe", "2d", "1/3", "2/3", 0.4315], ["Al", "2d", "1/3", "2/3", 0.7704]], "relaxed_in": "r²SCAN", "starting_structure": "a guess, made by putting other elements into another crystal's structure, and relaxing or resizing it with learned potentials", "slab": {"atoms": 18, "thickness_A": 14.9, "surface_cell": {"a": 4.1, "b": 4.1, "gamma": 120.0}}}, "values": {"mean_surface_energy_J_per_m2": 2.49, "work_function_eV": [3.83, 4.27], "mean_tensile_surface_stress_averaged_over_directions_N_per_m": 2.0, "outer_atoms_move_out_from_slab_middle_A": [{"Fe": 0.0}, {"Al": -0.1}], "moment_within_spheres_of_topmost_atoms_μB": [{"Fe": 3.19}, {"Fe": 2.61}], "their_moment_within_spheres_in_the_crystal_μB": [{"Fe": 2.66}, {"Fe": 2.57}]}, "ground_state": {"method": "r²SCAN", "program": "dft", "energy_above_hull_meV_per_atom": 9, "magnetic_order": "ferromagnetic"}, "notes_on_the_results": {"notes": ["Another cut of this face gives 2.52 J/m², as the mean of its two sides."]}, "run_times": {"this_property": ["The learned potential PET-OMat, first guess at the structure, which DFT may not use (9 atoms): 8 s on 4 vCPUs (AMD EPYC).", "The learned potential PET-OMat, screening and relaxations of candidate slabs, 3 runs (at most 96 atoms): from 35 s (1 face) to 2.5 min (14 faces) on 16 vCPUs (AMD EPYC), summing to 4.3 min.", "r²SCAN relaxation in a fixed cell, 5 runs (spin-polarised, cell with vacuum): from 29 s (18 atoms, 81 k-points, 5 steps) to 3.2 min (54 atoms, 25 k-points, 4 steps) on 16 vCPUs (AMD EPYC), summing to 9.3 min.", "r²SCAN single point, 10 runs (spin-polarised): from 15 s (9 atoms, 1,764 k-points) to 4.3 min (54 atoms, 56 k-points, cell with vacuum) on 16 vCPUs (AMD EPYC), summing to 18 min.", "Together these used 8.5 vCPU-hours.", "These runs were for 5 cuts of its faces together."]}}